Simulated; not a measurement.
{"formula": "Ba3Rh4Zn2", "space_group": "C2/m", "property": "orbital make-up of the electronic states", "method": {"name": "r²SCAN, with Löwdin's projections of the states", "program": "our DFT code", "known_error": "In our tests on 61 crystals, our DFT code and VASP agreed within 0.05 eV on a centre and 1 point on a share nine times in ten, but another choice of orbitals often changes a share by 10 to 60% of itself, and typically moves a centre by 0.1 eV, or by 0.3 for an early metal's d and 0.7 for a metal's p."}, "notes": ["Our DFT code projects the states on free atoms' orbitals, made orthogonal by Löwdin's method, and our own script averages over energy, so counts and shares are approximate.", "A shell's centre is the mean energy of the middle 80% of its filled states, over all its element's atoms, and its marks are the means around their 10% and 90% points. Its count includes its share of the bonds, so a formally empty shell has one too.", "In our tests against measurement (in arXiv:1505.05245 and arXiv:2007.11150), r²SCAN put the d states of Zn and Cd 1.6 to 3.2 eV too high.", "Energies are from the Fermi level, and states are counted down to −12 eV, or −17 for Ba 5p and Zn 3d. A shell may have gaps between its marks, so its centre is a mean and needn't be a level. Weight in a distant band can pull a mark far out, and the centre too.", "Densities of states are of both spins, and are converged to about 5%, except beside narrow peaks and in dips. Those at the Fermi level are averaged over about 0.1 eV, so beside a steep edge they take in its tail.", "The rest of the states lies in shells that aren't named, such as most elements' outer s, or in no orbital, as between the atoms. Most metals' empty p shells aren't projected on, so their neighbours' counts and shares take in part of that weight.", "The empty d shell of Ba is projected on for the shares, and not for the counts.", "The d shell of Ba is wide enough to take in part of the neighbours' states, so its weight at the Fermi level can be too high.", "These states are calculated without spin–orbit coupling, which would split Ba 5p."], "structure": {"cell": {"a": 11.365, "b": 4.379, "c": 8.793, "beta": 100.58}, "sites": [["Ba", "2a", 0, 0, 0], ["Ba", "4i", 0.3757, 0, 0.6191], ["Rh", "4i", 0.088, 0, 0.6446], ["Rh", "4i", 0.2433, 0, 0.9242], ["Zn", "4i", 0.3295, 0, 0.218]], "relaxed_in": "r²SCAN", "starting_structure": "a calculated one from the Alexandria database"}, "values": {"filled_shells": {"Ba 5p": {"electrons_per_atom": 6.0, "centre_eV": -13.52, "lower_mark_eV": -13.9, "upper_mark_eV": -13.1}, "Rh 4d": {"electrons_per_atom": 8.8, "centre_eV": -1.83, "lower_mark_eV": -3.4, "upper_mark_eV": -0.5}, "Zn 3d": {"electrons_per_atom": 10.0, "centre_eV": -7.08, "lower_mark_eV": -7.2, "upper_mark_eV": -7.0}}, "states_at_the_fermi_level_per_eV_per_atom": 0.34, "mean_states_per_eV_per_atom_in_ranges_from_the_fermi_level": {"−1.5 to 0 eV": 1.3, "−0.3 to 0 eV": 1.06, "0 to 0.3 eV": 0.31, "0 to 1.5 eV": 0.56}, "shares_at_the_fermi_level_percent": {"Rh 4d": 65, "Ba 5d": 14, "the rest": 20}, "states_at_the_fermi_level_per_eV_per_atom_of_its_element": {"Ba 5d": 0.15, "Rh 4d": 0.49, "Zn 3d": 0.006}}, "ground_state": {"method": "r²SCAN", "program": "our DFT code", "energy_above_hull_meV_per_atom": 9, "magnetic_order": "none"}, "notes_on_the_results": {"notes": ["Within 1.5 eV of the Fermi level the density of states, per eV and atom and averaged over about 0.1 eV, is highest (2.25) at −1.30 eV. It stays above half of that from −2.08 to −0.88 eV, which reaches beyond those 1.5 eV. Within 1.5 eV of the Fermi level it is lowest (0.28) at +0.10 eV."]}, "run_times": {"this_property": ["Our DFT code, r²SCAN single point with density of states, 2 runs (9 atoms, 324 k-points, 2,048-point k-mesh for the density of states): 53 to 63 s each on 16 vCPUs (AMD EPYC).", "Of these, the runs added for the analysis of the shells (methods run: r²SCAN) used 17 vCPU-minutes.", "Of these, the runs added for the analysis of the Fermi level (methods run: r²SCAN) used 14 vCPU-minutes.", "A calculation may also rest on runs that weren't added for it."]}}